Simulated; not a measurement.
{"formula": "BaP4Te2", "space_group": "Pnma", "property": "refractive index and optical absorption", "method": {"name": "r²SCAN+rVV10 by independent particles, moved to HSE06's gap, without excitons, local fields, phonons or spin–orbit coupling", "program": "dft", "known_error": "In our tests on 54 crystals with direct gaps over 1.2 eV, it missed the refractive index measured below the gap by 3% on average, while Abbe numbers were about a quarter too high, and absorption near the edge was often only half the measured."}, "notes": ["If p, d or f levels of Te form a band edge, spin–orbit coupling mixes them, which can brighten a weak or forbidden transition, though not one that parity forbids, and can shrink the spread between polarisations.", "The onsets share the error of HSE06's gap. In our tests on 150 semiconductors to which it gave 1 to 4 eV, HSE06 missed the measured gap by 0.3 eV on average, and was up to about 1 eV too narrow in ionic ones.", "Coordinates of k are in the reciprocal axes of the conventional cell.", "The remaining notes are on the crystal's structure and ground state.", "The gap in r²SCAN+rVV10 is typically 20 to 30% too narrow, by our tests."], "caution": "Some of these results are doubtful; see the notes after them.", "values": {"refractive_index_at_long_wavelengths": 3.15, "electronic_permittivity": 9.91, "refractive_index_at_589_nm": 4.11, "refractive_index_at_589_nm_by_polarisation": {"along a": 4.82, "along b": 3.68, "along c": 3.74}, "birefringence_at_long_wavelengths": 0.485, "birefringence_at_589_nm": 1.136, "abbe_number": null, "onset_of_direct_absorption_at_1_per_μm_eV": 1.97, "onset_above_band_gap_eV": 0.27, "onset_of_direct_absorption_at_10_per_μm_eV": 2.2, "direct_absorption_at_589_nm_per_μm": 3.7, "efficiency_of_an_ideal_solar_cell_0.5_μm_thick_by_direct_absorption_percent": 20.7}, "structure": {"cell": {"a": 16.564, "b": 6.498, "c": 7.095}, "sites": [["Ba", "4c", 0.1621, 0.25, 0.1003], ["P", "4c", 0.0967, 0.25, 0.6659], ["P", "4c", 0.3785, 0.25, 0.1206], ["P", "8d", 0.0651, 0.0063, 0.4619], ["Te", "4c", 0.2473, 0.25, 0.5952], ["Te", "4c", 0.4373, 0.25, 0.4404]], "relaxed_in": "r²SCAN+rVV10", "starting_structure": "a measured one from the Crystallography Open Database"}, "ground_state": {"method": "r²SCAN+rVV10", "program": "dft", "energy_above_hull_meV_per_atom": 0, "magnetic_order": "none"}, "notes_on_the_results": {"notes": ["Every transition is moved up by 0.39 eV, which makes the least direct gap 1.85 eV, as in HSE06. The band gap in HSE06 is 1.70 eV, and without phonons nothing is absorbed between the two.", "The transition across r²SCAN+rVV10's least direct gap, at a point near k = (0, 0, 0.1), is weak: its Kane energy 2|p|²/m is 0.16 eV, as a mean over polarisations (0.48 along a, 0.00 along b and 0.00 along c). The first transition at that point whose mean Kane energy is 1 eV or more lies 1.00 eV higher.", "Some polarisation reaches 1 per μm at 1.92 eV, and at 2.15 eV all of them do, a spread of 0.22 eV. By axis, it is first reached at 1.93 eV along a, 2.15 eV along b and 1.92 eV along c.", "Up to 9 eV, the mean ε₂, smoothed, has peaks of 10 at 2.9 eV and 13 at 4.0 eV.", "Light of 589 nm lies above the direct gap, so the index there is the real part of a complex one, which we haven't tested and which can change fast with the wavelength. The mean index doesn't rise from 656 nm to 486, where it is 3.75 and 3.75, so it has no Abbe number.", "Sunlight (AM1.5G) offers 22.4 mA/cm² above the band gap of 1.70 eV, of which a film 500 nm thick on a mirror, with no reflection at its front, absorbs 16.1 by direct transitions. With only the radiative loss of a perfect absorber with that gap, a film's efficiency would be 20.7%.", "Spin–orbit coupling, which is left out, narrows the least direct gap by 0.06 eV, and may move the onsets by as much."]}, "run_times": {"this_property": ["HSE06 single point with band energies (28 atoms, 18 k-points, bands at 3 k-points): 44 s on 32 vCPUs (AMD EPYC).", "r²SCAN+rVV10 single point with independent-particle optics, 2 runs (28 atoms, 24 k-points): 33 s (1 k-point for the optics, 63 empty bands) and 9.3 min (156 empty bands) on 16 vCPUs (AMD EPYC).", "Together these used 3.0 vCPU-hours."]}}